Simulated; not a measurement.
{"property": "core-level binding energies and their shifts (XPS)", "surface": "bare Mo(110)", "species": "What this step leaves on the surface.", "step": "Dissociative adsorption, on bare Mo(110): EtSH dissociates at a bond to H", "equation": "EtSH → SEt* + H*", "notation": "A star marks what is bound to the surface.", "molecules": ["EtSH, ethanethiol"], "structure_from": "r²SCAN+rVV10 in our DFT code relaxed it, after a search with a learned potential. In that functional the step's energy is -3.67 eV, where a negative one is downhill. That doesn't show that the step occurs, and the product may have lower forms.", "series": ["Core levels after a step on several surfaces: EtSH dissociates at a bond to H, changing the surface", "Core levels after a step on bare Mo(110): HY dissociates at a bond to H, changing the molecule HY"], "slab": "The slab was cut from the bulk crystal, with 4 atomic layers. The lowest 2 are held at the bulk's places. Here its cell has 64 Mo, 2 C, S and 6 H in all, on 1.12 nm², which makes 0.89 of the added species per nm².", "definition": "A binding energy is the energy that takes one electron out of that atom's core shell, with the other electrons relaxed and the nuclei held, as in the main line of an X-ray photoelectron spectrum (XPS). It counts from the Fermi level. For a shift from a gas, the clean face's work function is added. A shift is this line less the other, so that a positive one is a higher binding energy. Its initial-state part is the change in the depth of the shell's Kohn–Sham level without a hole, and its final-state part is the rest, which is negative where the hole is better screened. Satellites, multiplets and vibrations are left out.", "method": "Plane-wave PAW DFT in VASP 6.6.1, in r²SCAN, RPBE and PBEsol, all on that one structure, with a cutoff of 450 eV, real-space projectors, Gaussian smearing of 0.15 eV, a Γ-centred 3×3 mesh, and the Coulomb kernel cut off across the vacuum. The PAW files are Mo_sv, C, S_GW and H. Each energy is the difference of two self-consistent total energies, with and without the hole (ΔSCF). The hole is spherical and has no spin, and the rest of the core is frozen. The runs have no spin. The electron goes to the Fermi level. Our own classical correction, for a charge and its mirror image with the calculated dipole, takes out the repulsion of the hole's periodic images. Charges are Bader's, from critic2, and count the hole's own. They're only a rough guide to a shift, since a hole makes its atom's basin swell, and the border between two atoms of one element moves easily. So a species' gain of Bader electrons overstates what the hole draws from the slab, most of all where its atom is bonded to the surface. A bond here is a distance within about 0.4 Å of the sum of two covalent radii.", "scale": "The calculation gives only differences, so each functional is made to match one measured line of each element, which no shift depends on: S 2p3/2 at 170.2 eV in H2S gas (as given by Jolly, 1980); C 1s at 290.84 eV in CH4 gas (as given by Wang and Chong, 2025); Mo 3d5/2 at 227.9 eV from the Fermi level in molybdenum (as given by the X-Ray Data Booklet).", "known_errors": "Our lab check was on faces of metals, clean and with atoms or small molecules. r²SCAN missed 19 measured shifts of the substrate's own top atoms by 0.07 eV on average, or 20% of their mean size (RPBE by 0.06 eV and PBEsol by 0.06 eV), and by 0.1 at most, and had the right sign in 15 of the 15 of 0.2 eV or more. It missed 34 binding energies by 0.20 eV on average, or 0.05% (RPBE by 0.26 eV and PBEsol by 0.27 eV), and by 0.7 at most. In a change of those from one species or surface to another it missed by 0.29 eV, or 23% of the changes' mean size. That met our own marks. It had no case like this one, with such a species on this sort of substrate, so these values' errors may be larger. On the molecules by which we chose the PAW files, r²SCAN's shifts differed on average from those of all-electron PySCF, whose whole core relaxes, by 0.29 eV for S (6%; 6 molecules; 0.05 eV in the final-state part alone), 0.05 eV for C (1%; 10 molecules; 0.03 eV in the final-state part alone) and 0.17 eV for Mo (3%; 4 molecules; 0.04 eV in the final-state part alone). In tests on Al, Cu or Ru, a line moved by 0.02 eV on average and 0.07 at most with the holes twice as far apart, at the same coverage (6 holes, in PBEsol); by 0.01 eV on average and 0.02 at most with a finer k-mesh (6 holes, in PBEsol); by 0.04 eV on average and 0.14 at most with a cutoff of 600 eV and exact projectors (6 holes, in r²SCAN). At the top of a tall species the holes' distance moved one by 0.11 eV. No thicker slab of a metal was tested. No shift of a surface species from a free molecule was checked against measurements, and such a one also has the error of the face's vacuum level. The lines are for this coverage, and include the field of the species in the other cells. In three PBEsol tests outside metals, a quarter of the coverage moved a line by 0.14 to 0.37 eV, or 14 to 27% of the species' change to the vacuum level. A line also depends on its structure: bonds 0.02 Å shorter moved one molecule's Hf 4f by 0.22 eV.", "substrate": {"about": "Its own lines are of a hole in a supercell of 64 atoms of the bulk crystal, at the slab's calculated lattice. The scales' crystals have lattices of their own, so even a pure metal's line can differ a little from the one that sets its scale.", "binding_energy_eV": {"Mo 3d5/2": {"r²SCAN": 227.9, "RPBE": 227.9, "PBEsol": 227.9}}, "clean_face's_work_function_eV": {"r²SCAN": 4.63, "RPBE": 4.45, "PBEsol": 4.74}, "work_function_with_the_species_in_r²SCAN_eV": 3.91}, "lines": [{"line": "S 2p3/2", "atom": "S1", "which_is": "S in C2H5S, bonded to C, and to 3 Mo of the surface", "atoms_like_it_with_itself": 1, "bond_lengths_ang": {"C": [1.85], "surface Mo": [2.41, 2.42, 2.47]}, "height_over_the_clean_face's_outermost_heavy_atom_ang": 1.8, "binding_energy_eV": {"r²SCAN": 162.75, "RPBE": 162.79, "PBEsol": 162.86}, "shifts": [{"from": "free EtSH's S bonded to H and C", "eV": {"r²SCAN": -1.78, "RPBE": -1.92, "PBEsol": -1.62}, "initial-state_part_in_r²SCAN_eV": 1.9, "final-state_part_in_r²SCAN_eV": -3.68}], "in_r²SCAN": {"bader_charge_without_and_with_the_hole_e": [-0.69, -0.57], "species'_gain_of_bader_electrons_with_the_hole": 0.76, "correction_for_the_hole's_images_already_included_eV": 0.0}}, {"line": "C 1s", "atom": "C2", "which_is": "C in C2H5S, bonded to 2 H, C and S", "atoms_like_it_with_itself": 1, "bond_lengths_ang": {"H": [1.09, 1.09], "C": [1.51], "S": [1.85]}, "height_over_the_clean_face's_outermost_heavy_atom_ang": 3.6, "binding_energy_eV": {"r²SCAN": 284.96, "RPBE": 284.95, "PBEsol": 284.97}, "shifts": [{"from": "free EtSH's C bonded to 2 H, C and S", "eV": {"r²SCAN": -1.95, "RPBE": -2.08, "PBEsol": -1.87}, "initial-state_part_in_r²SCAN_eV": 1.03, "final-state_part_in_r²SCAN_eV": -2.98}], "in_r²SCAN": {"bader_charge_without_and_with_the_hole_e": [-0.07, -1.05], "species'_gain_of_bader_electrons_with_the_hole": 0.72, "correction_for_the_hole's_images_already_included_eV": -0.05}}, {"line": "C 1s", "atom": "C3", "which_is": "C in C2H5S, bonded to 3 H and C", "atoms_like_it_with_itself": 1, "bond_lengths_ang": {"H": [1.09, 1.09, 1.09], "C": [1.51]}, "height_over_the_clean_face's_outermost_heavy_atom_ang": 3.9, "binding_energy_eV": {"r²SCAN": 285.17, "RPBE": 285.19, "PBEsol": 285.09}, "shifts": [{"from": "free EtSH's C bonded to 3 H and C", "eV": {"r²SCAN": -1.1, "RPBE": -1.22, "PBEsol": -1.08}, "initial-state_part_in_r²SCAN_eV": 0.86, "final-state_part_in_r²SCAN_eV": -1.96}], "in_r²SCAN": {"bader_charge_without_and_with_the_hole_e": [0.02, -1.12], "species'_gain_of_bader_electrons_with_the_hole": 0.48, "correction_for_the_hole's_images_already_included_eV": -0.13}}, {"line": "Mo 3d5/2", "atom": "Mo4", "which_is": "surface Mo bonded to H and 10 Mo, and to S of the species", "atoms_like_it_with_itself": 1, "bond_lengths_ang": {"H": [1.91], "Mo": "2.70 to 3.16", "species S": [2.47]}, "height_over_the_clean_face's_outermost_heavy_atom_ang": 0.1, "binding_energy_eV": {"r²SCAN": 227.82, "RPBE": 227.81, "PBEsol": 227.8}, "shifts": [{"from": "the substrate's own line", "eV": {"r²SCAN": -0.07, "RPBE": -0.09, "PBEsol": -0.1}, "initial-state_part_in_r²SCAN_eV": 0.0, "final-state_part_in_r²SCAN_eV": -0.07}], "in_r²SCAN": {"bader_charge_without_and_with_the_hole_e": [0.34, -0.12], "correction_for_the_hole's_images_already_included_eV": 0.0}}, {"line": "Mo 3d5/2", "atom": "Mo5", "which_is": "surface Mo bonded to H and 10 Mo", "atoms_like_it_with_itself": 2, "bond_lengths_ang": {"H": [2.05], "Mo": "2.67 to 3.14"}, "height_over_the_clean_face's_outermost_heavy_atom_ang": 0.0, "binding_energy_eV": {"r²SCAN": 227.75, "RPBE": 227.72, "PBEsol": 227.72}, "shifts": [{"from": "the substrate's own line", "eV": {"r²SCAN": -0.15, "RPBE": -0.17, "PBEsol": -0.17}, "initial-state_part_in_r²SCAN_eV": -0.01, "final-state_part_in_r²SCAN_eV": -0.14}], "in_r²SCAN": {"bader_charge_without_and_with_the_hole_e": [0.07, -0.36], "correction_for_the_hole's_images_already_included_eV": 0.0}}, {"line": "Mo 3d5/2", "atom": "Mo6", "which_is": "surface Mo bonded to 10 Mo, and to S of the species", "atoms_like_it_with_itself": 2, "bond_lengths_ang": {"Mo": "2.68 to 3.23", "species S": [2.41]}, "height_over_the_clean_face's_outermost_heavy_atom_ang": 0.0, "binding_energy_eV": {"r²SCAN": 227.72, "RPBE": 227.7, "PBEsol": 227.7}, "shifts": [{"from": "the substrate's own line", "eV": {"r²SCAN": -0.18, "RPBE": -0.19, "PBEsol": -0.19}, "initial-state_part_in_r²SCAN_eV": -0.06, "final-state_part_in_r²SCAN_eV": -0.12}], "in_r²SCAN": {"bader_charge_without_and_with_the_hole_e": [0.13, -0.32], "correction_for_the_hole's_images_already_included_eV": 0.0}}], "agreement_of_the_functionals": {"shifts_whose_sign_they_agree_on": 5, "shifts_whose_sign_they_disagree_on": 0, "other_shifts_within_0.1_eV_of_zero_in_one_or_more": 1, "their_mean_span": "0.12 eV, or 14% of the shifts' mean size"}, "clean_face's_top_atoms'_binding_energies_in_r²SCAN_eV": ["Mo bonded to 10 Mo, 0.0 Å deep: 227.71", "Mo bonded to 14 Mo, 2.1 Å deep: 228.03"], "structure": {"about": "In Å, with z along the outward normal. The atoms with lines are numbered, and the rest of the species and the slab's nearest atoms follow.", "cell_ang": [[10.891, 0.0, 0.0], [-3.63, 10.268, 0.0], [0.0, 0.0, 22.0]], "atoms": ["S1 0.00 0.00 0.00", "C2 0.30 -0.08 1.83", "C3 1.61 0.57 2.18", "Mo4 1.49 -1.06 -1.66", "Mo5 4.19 -1.05 -1.73", "Mo6 0.57 1.56 -1.74", "H 1.77 0.52 3.26", "H 2.44 0.06 1.68", "H 1.63 1.62 1.87", "H 0.26 -1.14 2.06", "H -0.56 0.42 2.28", "H 2.77 -1.97 -0.57", "Mo -1.29 -1.07 -1.74", "Mo 3.28 -2.33 -3.88", "Mo 1.48 2.83 -3.92", "Mo 5.11 0.23 -3.90", "Mo -0.34 0.23 -3.89", "Mo -0.34 4.10 -1.75", "Mo 2.38 -3.61 -1.73", "Mo 6.91 -1.05 -1.75", "Mo 0.55 -2.33 -3.88", "Mo 2.37 0.24 -3.88", "Mo 3.29 1.52 -1.76", "Mo 5.13 -3.63 -1.76", "Mo -2.20 1.55 -1.71", "Mo -1.25 2.80 -3.88", "Mo 6.01 -2.33 -3.89", "Mo 2.38 4.08 -1.76", "Mo 6.02 1.50 -1.75", "Mo -0.35 -3.62 -1.77"]}, "run_times": ["the ground state of a slab in VASP, in PBEsol and then RPBE and then r²SCAN (73 atoms): 1,797 s on 16 vCPUs (AMD EPYC).", "a core hole of a slab in VASP, in PBEsol and then RPBE and then r²SCAN, 6 runs (73 atoms): 2,085 to 3,550 s each on 16 vCPUs (AMD EPYC, Intel Xeon)."]}